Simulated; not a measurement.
{"formula": "Sr3Ga2Al4", "space_group": "P-6m2", "property": "magnetic ground state among collinear orders", "method": {"name": "r²SCAN", "program": "dft", "known_error": "On metals with no moment on V to Ni or in an f shell in our tests, it told rightly whether a magnet has a net moment or is an antiferromagnet in 4 of 7, gave moments to 7 of 18 that have no magnetic order, and made weak magnets' moments several times too large. Its competing phases and elements may have used any of our builds. Put on one zero, their energies agreed within 0.13 meV per atom in nine of ten, but about one magnetic run in fifty ended in another state."}, "notes": ["The moments are spins alone, and a site's is that within a sphere whose radius is about 0.4 of its atom's shortest bond.", "A label such as Ga1 counts that element's sites, in the structure's order.", "The polarisation is averaged over about 0.1 eV."], "caution": "Some of these results are doubtful; see the notes after them.", "values": {"magnetic_order": "ferrimagnetic", "kind_of_order_is_decided_in_this_method": false, "net_moment_μB_per_formula_unit": 0.08, "magnetisation_T": 0.004, "site_moments_μB": {"Ga1": -0.07, "Ga3": -0.07, "Ga2": 0.07, "Al3": 0.07, "Al1": 0.07, "Al4": -0.07, "Al5": 0.07, "Al2": -0.06}, "spin_polarisation_at_fermi_level_percent": 13, "list_of_orders": [{"order": "weak moments", "energy_meV_per_magnetic_atom": 0}, {"order": "no moments", "energy_meV_per_magnetic_atom": 8.7}]}, "structure": {"cell": {"a": 4.459, "c": 28.496}, "sites": [["Sr", "2g", 0, 0, 0.0812], ["Sr", "2g", 0, 0, 0.2501], ["Sr", "2g", 0, 0, 0.4156], ["Ga", "1c", "1/3", "2/3", 0], ["Ga", "1e", "2/3", "1/3", 0], ["Ga", "2h", "1/3", "2/3", 0.3329], ["Al", "1d", "1/3", "2/3", 0.5], ["Al", "1f", "2/3", "1/3", 0.5], ["Al", "2h", "1/3", "2/3", 0.1655], ["Al", "2i", "2/3", "1/3", 0.1659], ["Al", "2i", "2/3", "1/3", 0.3328]], "relaxed_in": "r²SCAN", "starting_structure": "a calculated one from the Alexandria database"}, "ground_state": {"method": "r²SCAN", "program": "dft", "energy_above_hull_meV_per_atom": 20}, "notes_on_the_results": {"notes": ["By their coarse meshes of k-points, the list's energies can be several meV off.", "The crystal's relaxation began in space group P3m1 with 18 atoms in the primitive cell, and ended within 0.03 Å of the higher symmetry of space group P-6m2.", "The magnetic order is undecided, since the lowest states are too close to rank with confidence. The values are for one of them. Spins are opposed in all of the Al1–Al2 pairs at 2.57 Å and in all of the Al3–Al4 pairs at 2.57 Å. DFT often gives a metal weak moments that the real one lacks, so this one's may not be real.", "This is the lowest state found from seven collinear starts. The list's distances and energies, per Ga or Al atom, are from rougher runs with fewer k-points, on the structure relaxed from parallel spins. With the two compared states relaxed and with the full k-points, the best other state whose large spins aren't parallel, which has no moments, lies 3.7 meV per Ga or Al atom higher."]}}